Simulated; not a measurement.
{"formula": "Zr2AlSn", "space_group": "P2_1/m", "property": "electric field gradients and quadrupole couplings", "method": {"name": "r²SCAN", "program": "dft", "known_error": "In our tests on 74 crystals, 83 quadrupole couplings of various elements lay typically 10% from the measured ones, and within 25% four times in five, though small ones can be far off."}, "notes": ["The gradients are for atoms at rest. Vzz is the tensor's principal value of largest size. A coupling is the size of eQVzz/h, for the isotope's tabulated quadrupole moment Q (Stone, IAEA, INDC(NDS)-0833, 2021). A site's number counts its element's sites in the structure's order.", "Spin–orbit coupling is left out, which can move the gradients at and beside Sn. In our tests it moved some heavy elements' by next to nothing, and Bi's in Bi₂Se₃ by over half."], "caution": "Some of these results are doubtful; see the notes after them.", "values": {"sites": {"Zr1": {"Vzz_1e21_V_per_m2": -1.73, "asymmetry": 0.05, "isotope": "91Zr", "quadrupole_coupling_size_MHz": 7.35, "highest_NQR_line_MHz": 2.21}, "Zr2": {"Vzz_1e21_V_per_m2": -2.2, "asymmetry": 0.44, "isotope": "91Zr", "quadrupole_coupling_size_MHz": 9.35, "highest_NQR_line_MHz": 2.71}, "Al": {"Vzz_1e21_V_per_m2": -1.19, "asymmetry": 0.05, "Vzz_axis": "at 84° to its shortest bond (to Sn)", "isotope": "27Al", "quadrupole_coupling_size_MHz": 4.22, "highest_NQR_line_MHz": 1.26}, "Sn": {"Vzz_1e21_V_per_m2": -2.59, "asymmetry": 0.53}}}, "structure": {"cell": {"a": 5.676, "b": 4.045, "c": 7.973, "beta": 110.61}, "sites": [["Zr", "2e", 0.2304, 0.25, 0.4339], ["Zr", "2e", 0.6981, 0.25, 0.9226], ["Al", "2e", 0.6228, 0.25, 0.2936], ["Sn", "2e", 0.1177, 0.25, 0.7906]], "relaxed_in": "r²SCAN", "starting_structure": "a guess, made by putting other elements into a known structure and scaling its cell"}, "ground_state": {"method": "r²SCAN", "program": "dft", "energy_above_hull_meV_per_atom": 89, "magnetic_order": "none"}, "notes_on_the_results": {"notes": ["By Löwdin's projections, Al's p orbital along the axis of Vzz holds 0.92 electrons, and the two across it 0.79 each on average. These counts move charge from anions to cations, so they compare only between sites with like neighbours, and to about 0.03 electron. In our tests an imbalance of under 0.2 electron followed the gradient poorly.", "At Zr1, Zr2 and Sn, a coarser mesh of k-points may change the gradient by up to a quarter, or by 0.04 × 10²¹ V/m² where it is small."]}, "run_times": {"this_property": ["r²SCAN single point with electric field gradients, 2 runs (8 atoms): 12 s (1,080 k-points) and 26 s (2,304 k-points) on 16 vCPUs (AMD EPYC).", "r²SCAN single point (8 atoms, 560 k-points): 11 s on 16 vCPUs (AMD EPYC).", "Together these used 13 vCPU-minutes."]}}